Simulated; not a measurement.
{"step": "SiF2I2* → SiF2I* + I*", "face": "NiSi(111)", "about": "Part of a network of reactions for the thermal atomic layer deposition of NiSi on itself. The slab was cut from the crystal at rev-vdW-DF2's lattice (a = 5.156, b = 3.364, c = 5.600 Å), and is 8.2 Å thick, with its lowest 57% of atoms held and Ni and Si outermost. In rev-vdW-DF2 it had the lowest surface energy, by only 1 to 3%, of 39 endings of 9 low-index faces that aren't polar, each in its smallest cell, at chemical potentials midway between those of the film's equilibria with its two neighbouring solids. In rev-vdW-DF2's tests of this slab with Cl, CO and an adatom, a finer k-mesh than the energies' moved an energy of adsorption by up to 0.01 eV (0.8%), a wider cell (where the site was the same) by 0.009 eV (0.7%), and more held layers by 0.03 eV (2.3%), where the percentages are of those energies' mean size.", "method": "Plane-wave PAW DFT in our DFT code. rev-vdW-DF2 made the structures and vibrations, from starts that learned potentials proposed, and r²SCAN+rVV10, optB88-vdW and RPBE are single points on those structures. optB88-vdW is close kin to rev-vdW-DF2, so their agreement shows little, and RPBE has no dispersion, so it binds large fragments too weakly. A star marks what is adsorbed. Each fragment is alone in its cell on a clean face, where a film that grows is crowded and rough. Energies are electronic, with no zero-point energy unless they say so. The slab is Ni42Si48, with its lowest 51 atoms held, in a cell of 1.16 nm² by 27.5 Å, with a dipole correction. Its k-mesh is 2×2 shifted for structures and 3×3 shifted for energies, which are extrapolated from a Gaussian smearing of 0.2 eV. Each energy had a search for lower electronic states. rev-vdW-DF2's also tested for a magnet, and the other methods have spin only where it found one. Wavenumbers are with the slab held still, so by the reduced mass the stretch of a bond to one of its atoms is too low, by up to about half where that atom is much the lighter. Reactants and products are each at their lowest found, and apart, from runs that aren't among those timed here. For a metal complex that any cycle doses, a whole silane, H2, O2, O3 and N2O, that is only among the forms in which it lands from the gas. Free molecules and solids were relaxed in rev-vdW-DF2 too, in cells and meshes of their own, and each method has one cutoff for them and the slab. Atoms count as bonded within 1.22 times the sum of their covalent radii plus 0.1 Å, and hollows of different stacking aren't told apart.", "search": "The learned potential PET-MAD began 18 scans and 40 guesses with the bonds half made, and refined the lowest, which it also tried at 24 other places. Another learned potential climbed from 32 copies of the lowest tops. DFT tried 4 of the lowest paths, and a lower one may exist. Moves between sites and conformers are taken to be faster than the step. One calculator jumped between all these structures, which is the likely cause of any warning on its trajectory's energy.", "known_errors": ["Against 15 barriers of small molecules on Ru, Rh, Ir and NiAl, derived from measurements (three are those of functionals that match molecular beams, one of them RPBE), the mean absolute error was 0.41 eV (46% of the mean size) in rev-vdW-DF2, 0.50 (55%) in r²SCAN+rVV10, 0.35 (39%) in optB88-vdW and 0.16 (18%) in RPBE. On average rev-vdW-DF2 put the 7 from the gas 0.56 eV (77%) too low, the 5 splittings on the surface 0.29 eV (31%) too low and the 3 recombinations 0.28 eV (22%) too high. In rev-vdW-DF2, 29 differences between them of over 0.2 eV (0.87 on average) were 58% off, and 86% had the right sign. So rev-vdW-DF2 missed our pass mark (0.2 eV and 25%, with differences under 50% off and 85% right in sign). RPBE met it. Trends between faces are barely tested. No measured case had a halogen, a precursor or a large ligand, or was on Mo or a silicide.", "A random 162 steps were searched again on PET-MAD alone, about three times as hard and from another seed. In rev-vdW-DF2 its top was over 0.1 eV lower (about 14% of a typical barrier) in 24, and that much higher in 11. Only 10 of the lower ones were converged saddles that lead to the products, and those were at most 0.5 eV lower.", "As a test of the program alone, VASP made r²SCAN+rVV10 single points on the same structures for 1099 steps of smaller fragments without spin. Its barriers differed from our DFT code's by a mean 0.004 eV (0.6% of their mean size), and by at most 0.03."], "outcome": "The top is a saddle that was converged on DFT's forces, with a negative curvature along its mode. DFT relaxations from its two sides gave the structures before and after it. Those could stop at 0.05 eV/Å, so either may be a shelf and no true minimum.", "top_above_the_reactants_eV": {"rev-vdW-DF2": 0.19, "r²SCAN+rVV10": 0.31, "optB88-vdW": 0.2, "RPBE": 0.35, "range": "0.16 eV, 61% of their mean size (0.12 eV without RPBE)"}, "top_above_the_free_molecule_eV": {"rev-vdW-DF2": -0.38, "r²SCAN+rVV10": -0.32, "optB88-vdW": -0.46, "RPBE": 0.59, "range": "1.05 eV, 240% of their mean size (0.14 eV without RPBE)", "signs": "differ, but only by RPBE's"}, "reaction_energy_eV": {"rev-vdW-DF2": -1.69, "r²SCAN+rVV10": -1.85, "optB88-vdW": -1.61, "RPBE": -1.46, "range": "0.39 eV, 24% of their mean size (0.24 eV without RPBE)", "signs": "agree"}, "rates": {"about": "By transition-state theory, at kT/h over the highest in free energy of the top and the two sides, with no tunnelling, diffusion or count of equivalent paths. Where two fragments meet, a constant is per site, and is to be multiplied by both coverages. The adsorbate's atoms vibrate harmonically on a rigid slab, with imaginary modes and those under 50 cm⁻¹ raised to that, which understates the entropy of what is loosely bound.", "°C": [200, 300, 400], "forward": {"rev-vdW-DF2_zero_point_change_to_the_top_eV": -0.03, "rev-vdW-DF2_prefactor_over_the_top_at_300_°C_per_s": "6.7e+12", "log10_rate_constant_per_s": {"rev-vdW-DF2": [11.1, 11.5, 11.7], "r²SCAN+rVV10": [9.8, 10.4, 10.8], "optB88-vdW": [10.9, 11.3, 11.6], "RPBE": [9.4, 10.0, 10.4], "range": [1.7, 1.5, 1.3], "range_without_RPBE": [1.3, 1.1, 0.9]}}, "backward": {"rev-vdW-DF2_zero_point_change_to_the_top_eV": -0.01, "rev-vdW-DF2_prefactor_over_the_top_at_300_°C_per_s": "7.0e+12", "log10_rate_constant_per_s": {"rev-vdW-DF2": [-7.0, -3.5, -1.1], "r²SCAN+rVV10": [-10.0, -6.0, -3.2], "optB88-vdW": [-6.4, -3.0, -0.6], "RPBE": [-6.4, -3.0, -0.6], "range": [3.6, 3.0, 2.6], "range_without_RPBE": [3.6, 3.0, 2.6]}}, "from_the_gas": {"about": "Of an ideal gas that is trapped at every collision, and then either leaves or takes this step, on 15 sites a nm².", "collisions_per_site_and_s_at_10_Pa": [4500.0, 4100.0, 3800.0], "log10_chance_per_collision": {"rev-vdW-DF2": [-0.6, -1.0, -1.3], "r²SCAN+rVV10": [-1.2, -1.6, -1.8], "optB88-vdW": [-0.2, -0.5, -0.8], "RPBE": [-10.9, -9.6, -8.6], "range": [10.7, 9.1, 7.8], "range_without_RPBE": [1.0, 1.1, 1.0]}}}, "in_rev-vdW-DF2": {"apart": {"SiF2I2*": "no bond to the slab", "SiF2I*": "Si to 1 Ni; I to 1 Si", "I*": "I to 1 Si"}, "along_the_path": {"before": {"eV_against_the_top_on_the_structures_mesh": -0.21, "parting_Si2–I5_Å": 2.42, "bonded": "no bond to the slab"}, "top": {"eV_against_the_top_on_the_structures_mesh": 0.0, "parting_Si2–I5_Å": 2.61, "bonded": "I to 1 Si (×2)"}, "after": {"eV_against_the_top_on_the_structures_mesh": -1.88, "parting_Si2–I5_Å": 4.58, "bonded": "Si to 1 Ni; I to 1 Si (×2)"}}, "at_the_top": {"bonds_to_the_slab_Å": {"I4–Si(s)": [2.82], "I5–Si(s)": [3.0]}, "own_bonds_Å": {"F1–Si2": 1.6, "Si2–F3": 1.6, "Si2–I4": 2.65, "Si2–I5": 2.61}, "bader_charge_e": -0.16, "bader_charges_e": {"F1": -0.85, "Si2": 2.05, "F3": -0.85, "I4": -0.28, "I5": -0.23}, "work_function_eV": {"clean": 4.92, "with_it": 4.92}, "largest_move_of_a_slab_atom_Å": 0.12, "wavenumbers_cm-1": "49i 20 24 30 38 59 68 94 122 136 146 309 345 803 877", "structure_Å": "F1 0.00 0.00 4.98; Si2 -0.09 -0.28 3.41; F3 -1.04 -1.55 3.24; I4 -1.63 1.75 2.68; I5 2.27 -0.81 2.42; Si(s) -1.16 1.71 -0.11; Si(s) 4.03 -1.41 0.07"}}, "notes": ["SiF2I2* is taken as it lands from the gas, with no full bond from its Si to the slab. A form with one may be much lower, and may be the one in which it lands on another face.", "In RPBE the reactant lies above the free molecule at this structure, so that method's rates here mean little."], "run_times": ["a search for a fragment's poses with the learned potential PET-MAD (95 atoms): 565 s on 16 vCPUs (AMD EPYC).", "a search for a step's saddles with the learned potential PET-MAD (95 atoms): 1,585 s on 16 vCPUs (Intel Xeon).", "rev-vdW-DF2 search for a saddle and its ends in our DFT code, with the learned potential PET-MAD choosing the steps, 2 runs (95 atoms): 1,166 to 1,722 s each on 16 vCPUs (AMD EPYC, Intel Xeon).", "rev-vdW-DF2 relaxation of a slab in our DFT code (90 atoms): 40 s on 16 vCPUs (AMD EPYC).", "rev-vdW-DF2 single point on a slab in our DFT code, with a search for lower electronic states, 3 runs (90 to 95 atoms): 25 to 450 s each on 16 vCPUs (AMD EPYC, Intel Xeon).", "r²SCAN+rVV10 single point on a slab in our DFT code, with a search for lower electronic states, 2 runs (90 to 95 atoms): 171 to 247 s each on 16 vCPUs (AMD EPYC, Intel Xeon).", "optB88-vdW single point on a slab in our DFT code, with a search for lower electronic states, 2 runs (90 to 95 atoms): 38 to 50 s each on 16 vCPUs (AMD EPYC).", "RPBE single point on a slab in our DFT code, with a search for lower electronic states, 2 runs (90 to 95 atoms): 40 to 75 s each on 16 vCPUs (AMD EPYC).", "searches for saddles and their ends with a learned potential, and not DFT (95 atoms): 7 s on one shared H100.", "rev-vdW-DF2 force constants of an adsorbate by finite differences in our DFT code (95 atoms): 516 s on 16 vCPUs (AMD EPYC)."]}